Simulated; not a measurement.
{"formula": "Rb2Zn3(SeO3)4", "space_group": "P2_1/c", "property": "relaxed structure and ground state", "method": {"name": "PBE+D3", "program": "dft", "in_general": "The crystal is relaxed with density functional theory in a plane-wave PAW code, using PBE+D3, with spin. That is PBE, a GGA functional, with the D3(BJ) correction for dispersion forces. DFT starts from a learned potential's guess (PET-MAD or PET-OMat) where that lies near the starting structure, and from the starting structure too where the guess goes far. A few collinear magnetic orders are tried wherever a moment survives, and the relaxation keeps the starting symmetry unless such an order lowers it. All this is at 0 K, for perfectly ordered crystals, without zero-point energy, spin–orbit coupling or a Hubbard U."}, "structure": {"cell": {"a": 14.24, "b": 7.079, "c": 14.701, "beta": 93.89}, "sites": [["Rb", "4e", -0.0021, 0.132, 0.3372], ["Rb", "4e", 0.4969, 0.6598, 0.1673], ["Zn", "4e", 0.1088, 0.1626, 0.0752], ["Zn", "4e", 0.2579, 0.0988, 0.7716], ["Zn", "4e", 0.3872, 0.133, 0.0778], ["Se", "4e", 0.1169, 0.6254, 0.4061], ["Se", "4e", 0.2452, 0.543, 0.7266], ["Se", "4e", 0.2578, -0.0071, 0.5525], ["Se", "4e", 0.382, 0.6711, 0.4069], ["O", "4e", 0.0113, 0.729, 0.37], ["O", "4e", 0.0815, 0.0884, 0.9463], ["O", "4e", 0.1457, 0.0714, 0.5679], ["O", "4e", 0.1533, 0.5696, 0.3003], ["O", "4e", 0.1782, 0.5578, 0.6245], ["O", "4e", 0.1969, 0.154, 0.2749], ["O", "4e", 0.3126, 0.1838, 0.5064], ["O", "4e", 0.3086, 0.5156, 0.1622], ["O", "4e", 0.3533, 0.0416, 0.1994], ["O", "4e", 0.3721, 0.0459, 0.8542], ["O", "4e", 0.4036, 0.6152, 0.5199], ["O", "4e", 0.4901, 0.7515, 0.3777]], "relaxed_in": "PBE+D3", "starting_structure": "a measured one from the Crystallography Open Database", "before_relaxation": {"space_group": "P2_1/c", "cell": {"a": 14.063, "b": 7.103, "c": 14.608, "beta": 94.31}, "sites": [["Rb", "4e", 0.0001, 0.1315, 0.339], ["Rb", "4e", 0.4964, 0.6597, 0.1673], ["Zn", "4e", 0.1052, 0.1591, 0.0758], ["Zn", "4e", 0.2582, 0.101, 0.7702], ["Zn", "4e", 0.3867, 0.1257, 0.0782], ["Se", "4e", 0.1187, 0.6181, 0.4045], ["Se", "4e", 0.2446, 0.5437, 0.7274], ["Se", "4e", 0.2556, 0.0068, 0.552], ["Se", "4e", 0.383, 0.6713, 0.4061], ["O", "4e", 0.016, 0.7262, 0.3717], ["O", "4e", 0.0794, 0.0836, 0.9475], ["O", "4e", 0.145, 0.0764, 0.5702], ["O", "4e", 0.1504, 0.5539, 0.3008], ["O", "4e", 0.1774, 0.5582, 0.6274], ["O", "4e", 0.2006, 0.15, 0.2735], ["O", "4e", 0.3058, 0.1983, 0.5095], ["O", "4e", 0.308, 0.5044, 0.1594], ["O", "4e", 0.3518, 0.0324, 0.1998], ["O", "4e", 0.3717, 0.0399, 0.8534], ["O", "4e", 0.4045, 0.6162, 0.5178], ["O", "4e", 0.4908, 0.7456, 0.3788]]}}, "values": {"volume_Å3_per_atom": 17.6, "density_g_per_cm3": 3.93, "formation_energy_eV_per_atom": -1.241, "band_gap_eV": 4.12, "least_direct_gap_eV": 4.14, "magnetic_order": "none"}, "measured": ["The calculation began from the structure of COD 1560652 (Lü et al., Journal of Solid State Chemistry, 2016, doi:10.1016/j.jssc.2016.09.031)."], "notes_on_the_results": {"notes": ["Relaxed Rb₂Zn₃(SeO₃)₄: space group P2_1/c, 84 atoms in the primitive cell, 17.60 Å³ per atom, 3.93 g/cm³", "Neighbours: Rb1 and Rb2 have 7 O at 2.77 to 3.44 Å [more O from 3.67 Å]. Zn1, Zn2 and Zn3 have 4 O at 1.94 to 2.01 Å [ZnO₄, with angles of 92 to 131°]. Se1, Se2, Se3 and Se4 have 3 O at 1.71 to 1.73 Å [SeO₃ trigonal pyramid]. O1 and O12 have 1 Se at 1.72 Å, 1 Zn at 1.99 to 2.01 Å (Se–O–Zn 122 to 124°) and 2 Rb at 2.90 to 3.17 Å. O2, O3, O4, O6, O8, O10 and O11 have 1 Se at 1.71 to 1.73 Å, 1 Zn at 1.96 to 2.00 Å (Se–O–Zn 119 to 128°) and 1 Rb at 2.77 to 3.04 Å. O5 has 1 Se at 1.73 Å, 1 Zn at 1.96 Å (Se–O–Zn 121°) and 1 Rb at 3.41 Å. O7 has 1 Se at 1.72 Å and 1 Zn at 1.94 Å (Se–O–Zn 124°). O9 has 1 Se at 1.72 Å, 1 Zn at 1.99 Å (Se–O–Zn 127°) and 2 Rb at 2.92 and 3.44 Å. The shortest Rb–Se distance is 3.83 Å, Zn–Zn 3.86 Å and Rb–Zn 3.89 Å.", "DFT ends in this structure both from the starting structure and from a learned potential's guess.", "Formation energy: −1.241 eV per atom, from bcc Rb (space group Im-3m), hcp Zn (space group P6_3/mmc), trigonal Se (space group P3_121) and O₂ molecules.", "Magnetism: no moments survive from a start with parallel spins.", "Band gap (PBE+D3): 4.12 eV, indirect, from Γ to a point near k = (0.25, 0, −0.25). At their nearest, the two edges' k-points lie 0.15 Å⁻¹ apart. The least direct gap is 4.14 eV, at Γ. Here k is in the reciprocal axes of the conventional cell."]}, "run_times": {"this_calculation": ["The learned potential PET-MAD, first guess at the structure, which DFT may not use (84 atoms): 20 s on 4 vCPUs (Intel Xeon).", "PBE+D3 single point, 3 runs (84 atoms): from 34 s (8 k-points, spin-polarised) to 55 s (36 k-points) on 16 vCPUs, summing to 2.4 min.", "PBE+D3 relaxation, 2 runs (84 atoms): 36 s (4 k-points, 7 steps) and 82 s (8 k-points, 9 steps) on 16 vCPUs.", "PBE+D3 single point with band energies, 2 runs (84 atoms, 8 k-points): 58 s (bands at 40 k-points) and 73 s (bands at 41 k-points) on 16 vCPUs.", "s-dftd3, D3 dispersion energies at several volumes (84 atoms): 1 s on 4 vCPUs (Intel Xeon).", "Together these used 1.8 vCPU-hours."]}}